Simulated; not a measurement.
{"formula": "Zr3Ru3Ge2Si", "space_group": "P-62m", "property": "surface energy and work function", "of": {"face": "(1 1 -2 1)", "terminations": ["2 Ge, with 2 Zr at 0.23 Å beneath it as cut", "RuSi, with Zr at 0.48 Å beneath it as cut"]}, "method": {"name": "r²SCAN on a slab", "program": "dft", "known_error": "In our r²SCAN tests, work functions were 0.2 eV too low on average and up to 0.7 (37 faces of 16 crystals), and five elements' mean surface energies within 21% of measurement; compounds' are untested."}, "notes": ["The surface stress is rough: in our test on one face of a metal, it went from 0.8 to 1.9 N/m with the mesh and the thickness.", "The cut breaks 15.3 Zr–Ru (3.01 to 3.04 Å), 10.2 Zr–Ge (2.75 Å), 6.8 Zr–Zr (3.55 Å), 5.1 Ru–Si (2.46 Å), 3.4 Ru–Ge (2.63 Å), 3.4 Ru–Ru (2.81 Å) and 1.7 Zr–Si (2.77 Å) bonds per nm², for the two new faces together.", "The slab's two sides differ, so its energy and stress are their means, and any pair of numbers is in the order of the terminations.", "The slab is bare and stoichiometric. A learned potential (PET-OMat) chose its cut and starting positions, from which r²SCAN relaxed it, with its middle held. A reconstruction may have been missed, and no other thickness was tried."], "structure": {"cell": {"a": 6.771, "c": 3.684}, "sites": [["Zr", "3f", 0.4094, 0, 0], ["Ru", "3g", 0.7601, 0, 0.5], ["Ge", "2d", "1/3", "2/3", 0.5], ["Si", "1a", 0, 0, 0]], "relaxed_in": "r²SCAN", "starting_structure": "a guess, made by putting other elements into another crystal's structure, and relaxing or resizing it with learned potentials", "slab": {"atoms": 45, "thickness_A": 12.5, "surface_cell": {"a": 7.71, "b": 7.71, "gamma": 99.1}}}, "values": {"mean_surface_energy_J_per_m2": 1.9, "work_function_eV": [4.25, 4.43], "mean_tensile_surface_stress_averaged_over_directions_N_per_m": 1.5, "outer_atoms_move_out_from_slab_middle_A": [{"Ge": 0.09}, {"Si": -0.1, "Ru": -0.46}]}, "ground_state": {"method": "r²SCAN", "program": "dft", "energy_above_hull_meV_per_atom": 0, "magnetic_order": "none"}, "run_times": {"this_property": ["The learned potential PET-OMat, first guess at the structure, which DFT may not use (9 atoms): 7 s on 4 vCPUs (AMD EPYC).", "The learned potential PET-OMat, screening and relaxations of candidate slabs, 3 runs (at most 112 atoms): from 23 s (1 face) to 5.0 min (10 faces) on 16 vCPUs (AMD EPYC), summing to 7.0 min.", "r²SCAN relaxation in a fixed cell, 3 runs (cell with vacuum): from 57 s (27 atoms, 36 k-points, 6 steps) to 91 s (45 atoms, 25 k-points, 7 steps) on 16 vCPUs (Intel Xeon), summing to 3.8 min.", "r²SCAN single point, 3 runs (cell with vacuum): from 9 s (27 atoms, 64 k-points) to 2.1 min (45 atoms, 64 k-points) on 16 vCPUs, summing to 3.5 min.", "r²SCAN single point, 3 runs (9 atoms): from 37 s (1,152 k-points) to 2.6 min (1,664 k-points) on 4 vCPUs (Intel Xeon), summing to 5.6 min.", "Together these used 4.2 vCPU-hours.", "These runs were for 3 cuts of its faces together."]}}